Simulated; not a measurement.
{"formula": "CsRb2AlS3", "space_group": "C2/m", "property": "orbital make-up of the electronic states", "method": {"name": "r²SCAN+rVV10, with Löwdin's projections of the states", "program": "our DFT code", "known_error": "In our tests on 61 crystals, our DFT code and VASP agreed within 0.05 eV on a centre and 1 point on a share nine times in ten, but another choice of orbitals often changes a share by 10 to 60% of itself, and typically moves a centre by 0.1 eV, or by 0.3 for an early metal's d and 0.7 for a metal's p."}, "notes": ["Our DFT code projects the states on free atoms' orbitals, made orthogonal by Löwdin's method, and our own script averages over energy, so counts and shares are approximate.", "A shell's centre is the mean energy of the middle 80% of its filled states, over all its element's atoms, and its marks are the means around their 10% and 90% points. Its count includes its share of the bonds, so a formally empty shell has one too.", "Energies are from the valence-band top, and states are counted down to −17 eV. A shell may have gaps between its marks, so its centre is a mean and needn't be a level. Weight in a distant band can pull a mark far out, and the centre too.", "The shares of the highest filled and the lowest empty state are means over any states that are degenerate with them. Those within 0.3 eV can differ, since a flatter band nearby can outweigh that state.", "The empty d shell of Cs isn't projected on, so the other atoms' shares take in part of that weight.", "These states are calculated without spin–orbit coupling, which would split Cs 5p and Rb 4p.", "The remaining notes are on the crystal's structure and ground state.", "The gap in r²SCAN+rVV10 is typically 20 to 30% too narrow, by our tests."], "caution": "Some of these results are doubtful; see the notes after them.", "values": {"filled_shells": {"Cs 5p": {"electrons_per_atom": 6.0, "centre_eV": -7.78, "lower_mark_eV": -7.9, "upper_mark_eV": -7.6}, "Rb 4p": {"electrons_per_atom": 6.0, "centre_eV": -10.4, "lower_mark_eV": -11.0, "upper_mark_eV": -10.1}, "Al 3p": {"electrons_per_atom": 1.7, "centre_eV": null, "lower_mark_eV": null, "upper_mark_eV": -1.5}, "S 3p": {"electrons_per_atom": 5.1, "centre_eV": -1.18, "lower_mark_eV": -3.4, "upper_mark_eV": -0.2}}, "shares_within_0.3_eV_of_the_valence_band_top_percent": {"S 3p": 95, "the rest": 5}, "shares_within_0.3_eV_of_the_conduction_band_bottom_percent": {"S 3p": 4, "the rest": 96}, "shares_of_the_highest_filled_state_percent": {"S 3p": 96, "the rest": 4}, "shares_of_the_lowest_empty_state_percent": {"S 3p": 1, "the rest": 99}}, "structure": {"cell": {"a": 8.644, "b": 13.082, "c": 8.068, "beta": 105.12}, "sites": [["Cs", "4g", 0, 0.2225, 0], ["Rb", "4h", 0, 0.3214, 0.5], ["Rb", "4i", 0.1123, 0, 0.356], ["Al", "4i", 0.3458, 0, 0.844], ["S", "4i", 0.3817, 0, 0.1396], ["S", "8j", 0.2218, 0.1386, 0.7135]], "relaxed_in": "r²SCAN+rVV10", "starting_structure": "a calculated one, made by putting other elements into a structure from the Materials Project or the Crystallography Open Database and relaxing it with the learned potential PET-OMat"}, "ground_state": {"method": "r²SCAN+rVV10", "program": "our DFT code", "energy_above_hull_meV_per_atom": 0, "magnetic_order": "none"}, "notes_on_the_results": {"notes": ["Part of Al 3p lies far down, among the s bands, which pull its lower mark down to −11.7 eV, and can pull its centre too, which comes out at −5.72 eV, so neither is given as a value.", "The highest energy at which Cs 5p holds most of the states is −7.49 eV, and the next band begins 3.20 eV above that. The highest energy at which Rb 4p holds most of the states is −9.99 eV, and the next band begins 2.05 eV above that.", "The rest of the states lies in shells that aren't named, such as most elements' outer s, or in no orbital, as between the atoms. At the conduction-band bottom it is so large that the named shells are a poor description. Most metals' empty p shells aren't projected on, so their neighbours' counts and shares take in part of that weight."]}, "run_times": {"this_property": ["Our DFT code, r²SCAN+rVV10 single point with density of states (14 atoms, 4×4×4 k-mesh, 448-point k-mesh for the density of states): 51 s on 16 vCPUs (Intel Xeon)."]}}